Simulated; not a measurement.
{"formula": "MnB4", "space_group": "P2_1/c", "property": "the elastic constants, and the bulk, shear and Young's moduli", "method": {"name": "small strains, starting from the crystal as relaxed in vdW-DF-cx", "program": "VASP 6.6.1", "run_in": "vdW-DF-cx", "as_run": ["VASP strained the relaxed crystal, in vdW-DF-cx."], "in_general": "The cell is strained slightly along each independent direction, its atoms are relaxed, and the elastic constants are read from the stresses, in the ground state's own method and magnetic order. The moduli are Hill's means for a dense polycrystal at 0 K. They say how a perfect crystal gives at first, and nothing of when it yields or breaks. Our DFT code, VASP or ABINIT gives the forces and stresses, and our own scripts fit the constants to them. Outside our DFT code they also relax the atoms, and they correct VASP's stress for its cutoff."}, "notes": ["VASP strained the relaxed crystal, in vdW-DF-cx."], "structure": {"cell": {"a": 5.42, "b": 5.352, "c": 5.455, "beta": 114.76}, "sites": [["Mn", "4e", 0.2292, 0.0005, 0.2226], ["B", "4e", 0.1353, 0.6864, 0.3615], ["B", "4e", 0.1706, 0.1302, 0.8243], ["B", "4e", 0.3375, 0.6301, 0.157], ["B", "4e", 0.3711, 0.1809, 0.6242]], "relaxed_in": "vdW-DF-cx", "starting_structure": "a calculated one from the Materials Project"}, "values": {"bulk_modulus_in_GPa": 278, "shear_modulus_in_GPa": 241, "Young's_modulus_in_GPa": 561}, "notes_on_the_results": {"notes": ["Elastic constants in GPa (atoms relaxed under strains of about 2%, x along a and y in the plane of a and b): C₁₁ = 529, C₁₂ = 90.2, C₁₃ = 107, C₂₂ = 884, C₂₃ = 106, C₃₃ = 539, C₄₄ = 237, C₅₅ = 208, C₆₆ = 233, C₁₅ = 13.6, C₂₅ = 2.4, C₃₅ = −11.4, C₄₆ = −6.8.", "A polycrystal, by Hill's mean: bulk modulus 278 GPa, shear modulus 241 GPa, Young's modulus 561 GPa, Poisson's ratio 0.16."]}, "run_times": {"this_calculation": ["The learned potential PET-OMat, finite-difference Hessian to precondition DFT's relaxation, 8 runs (20 atoms): 12 to 15 s each on 4 vCPUs (AMD EPYC), summing to 1.8 min.", "VASP, vdW-DF-cx relaxation in a fixed cell for the elastic constants, 8 runs (20 atoms, 11×11×11 k-mesh): from 16 min (4 steps) to 82 min (5 steps) on 32 vCPUs, summing to 5.4 h.", "Together these used 174 vCPU-hours."]}}